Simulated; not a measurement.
{"formula": "CeN", "space_group": "Fm-3m", "property": "relaxed structure and ground state", "method": {"name": "LDA", "program": "dft", "in_general": "The crystal is relaxed with density functional theory in a plane-wave PAW code, using LDA, the local density approximation, with spin. DFT starts from a learned potential's guess (PET-MAD or PET-OMat) where that lies near the starting structure, and from the starting structure too where the guess goes far. A few collinear magnetic orders are tried wherever a moment survives, and the relaxation keeps the starting symmetry unless such an order lowers it. All this is at 0 K, for perfectly ordered crystals, without zero-point energy, spin–orbit coupling, a Hubbard U or long-range dispersion forces.", "caveats": ["Its PAW files were made for PBE, and in tests two programs' LDA formation energies typically differed by 0.01 eV per atom, and by 0.02 in oxides."]}, "notes": ["Ce's 4f electrons are in the valence. Functionals often place such levels poorly, and we haven't tested LDA on them."], "structure": {"cell": {"a": 4.96}, "sites": [["Ce", "4a", 0, 0, 0], ["N", "4b", 0.5, 0.5, 0.5]], "relaxed_in": "LDA", "starting_structure": "a measured one from the Crystallography Open Database", "before_relaxation": {"space_group": "Fm-3m", "cell": {"a": 5.011}, "sites": [["Ce", "4a", 0, 0, 0], ["N", "4b", 0.5, 0.5, 0.5]]}}, "values": {"volume_Å3_per_atom": 15.25, "density_g_per_cm3": 8.39, "formation_energy_eV_per_atom": -1.694, "band_gap_eV": 0.0, "magnetic_order": "none"}, "measured": ["Measured at an unlisted temperature: a = 5.011 Å (Wyckoff, Crystal Structures, volume 1, 1963; COD 9008612). The relaxed volume is 3.0% smaller."], "notes_on_the_results": {"notes": ["Relaxed CeN: space group Fm-3m, 2 atoms in the primitive cell, 15.25 Å³ per atom, 8.39 g/cm³", "Neighbours: Ce has 6 N at 2.48 Å and 12 Ce at 3.51 Å [CeN₆ octahedron]. N has 6 Ce at 2.48 Å.", "Formation energy: −1.694 eV per atom, from fcc Ce (space group Fm-3m) and N₂ molecules.", "Magnetism: no moments. No lower state came from starting with parallel or opposed spins.", "Band gap (LDA): none, so it is a metal. The density of states at the Fermi level, averaged over about 0.1 eV, is 1.27 per eV per atom."]}, "run_times": {"this_calculation": ["LDA single point, 7 runs: from 1 s (2 atoms, 7×7×7 k-mesh, spin-polarised) to 10 s (4 atoms, 864 k-points, spin-polarised, light settings) on 4 vCPUs (AMD EPYC), summing to 26 s.", "LDA relaxation, 2 runs (2 atoms): 4 s (14×14×14 k-mesh, 5 steps) and 6 s (19×19×19 k-mesh, 4 steps) on 4 vCPUs (AMD EPYC).", "LDA single point with band energies (2 atoms, 11×11×11 k-mesh, bands at 232 k-points): 2 s on 4 vCPUs (Intel Xeon 6975P-C).", "Together these used 2.5 vCPU-minutes."]}}